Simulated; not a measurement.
{"formula": "Cu3Mn3Te2O16", "space_group": "Cm", "property": "magnetic ground state among collinear orders", "method": {"name": "r²SCAN+U (U = 3 eV on Cu and 1.7 eV on Mn)", "program": "dft", "known_error": "On oxides and halides with a U in our tests, it told rightly whether a magnet has a net moment or is an antiferromagnet in 158 of 184, missed measured ordered moments by 0.3 μB on average, and gave an order to 10 of 11 that really have none. Its competing phases and elements may have used any of our builds. Put on one zero, their energies agreed within 0.13 meV per atom in nine of ten, but about one magnetic run in fifty ended in another state."}, "notes": ["The moments are spins alone, and a site's is that within a sphere whose radius is about 0.4 of its atom's shortest bond.", "A label such as Cu1 counts that element's sites, in the structure's order.", "The values with spin–orbit coupling rest on a further run, with no atom moved and the spins started along c. All the others leave it out.", "The polarisation is averaged over about 0.1 eV."], "caution": "Some of these results are doubtful; see the notes after them.", "values": {"magnetic_order": "ferrimagnetic", "kind_of_order_is_decided_in_this_method": false, "net_moment_μB_per_formula_unit": 8.0, "magnetisation_T": 0.35, "site_moments_μB": {"Cu1": -0.91, "Cu2": 0.43, "Mn1": 2.59, "Mn2": 2.65, "O3": -0.12, "O6": -0.08, "O7": -0.09, "O8": -0.18, "O9": -0.09, "O11": -0.21, "O12": -0.04}, "spin_polarisation_at_fermi_level_percent": 100, "whole_band_gap_of_the_insulating_spin_eV": 1.67, "with_spin_orbit": {"sizes_of_spin_moments_μB": {"Cu": {"from": 0.43, "to": 0.9}, "Mn": 2.63, "O": {"from": 0.0, "to": 0.21}}, "net_spin_moment_μB_per_formula_unit": 8.0}, "without_it_on_the_same_k_points": {"sizes_of_spin_moments_μB": {"Cu": {"from": 0.43, "to": 0.91}, "Mn": 2.63, "O": {"from": 0.0, "to": 0.21}}, "net_spin_moment_μB_per_formula_unit": 8.0}, "list_of_orders": [{"order": "spins opposed in none of the Mn2–Mn2 pairs at 2.82 Å, all of the Cu1–Mn2 pairs at 2.91 Å, all at 2.97 Å, all of the Mn1–Mn2 pairs at 4.85 Å and none at 4.91 Å (0.7 μB on only 1/3 of the Cu)", "energy_meV_per_magnetic_atom": -10.0}, {"order": "the ground state's order (spins opposed in none of the Mn2–Mn2 pairs at 2.82 Å, all of the Cu1–Mn2 pairs at 2.91 Å, all at 2.97 Å, none of the Mn1–Mn2 pairs at 4.85 Å and none at 4.91 Å)", "energy_meV_per_magnetic_atom": -9.7}, {"order": "spins opposed in none of the Mn2–Mn2 pairs at 2.82 Å, all of the Cu1–Mn2 pairs at 2.91 Å, all at 2.97 Å, all of the Mn1–Mn2 pairs at 4.85 Å and all at 4.91 Å (0.7 μB on only 1/3 of the Cu)", "energy_meV_per_magnetic_atom": -7.3}, {"order": "parallel spins (0.7 μB on only 1/3 of the Cu)", "energy_meV_per_magnetic_atom": 0}, {"order": "spins opposed in all of the Mn2–Mn2 pairs at 2.82 Å, half of the Cu1–Mn2 pairs at 2.91 Å, all at 2.97 Å, all of the Mn1–Mn2 pairs at 4.85 Å and none at 4.91 Å (0.7 μB on only 1/3 of the Cu)", "energy_meV_per_magnetic_atom": 1.3}]}, "structure": {"cell": {"a": 10.295, "b": 5.681, "c": 9.158, "beta": 93.84}, "sites": [["Cu", "2a", 0, 0, 0], ["Cu", "4b", 0.0889, 0.2533, 0.497], ["Mn", "2a", 0.3384, 0, 0.5035], ["Mn", "4b", 0.2541, 0.2512, 0.9978], ["Te", "2a", 0.4958, 0, 0.7731], ["Te", "2a", 0.8474, 0, 0.2775], ["O", "2a", 0.0158, 0, 0.372], ["O", "2a", 0.1772, 0, 0.5854], ["O", "2a", 0.179, 0, 0.0928], ["O", "2a", 0.3366, 0, 0.8945], ["O", "2a", 0.4951, 0, 0.4081], ["O", "2a", 0.6387, 0, 0.6427], ["O", "2a", 0.6958, 0, 0.1223], ["O", "2a", 0.8251, 0, 0.8969], ["O", "4b", 0.0826, 0.2546, 0.8874], ["O", "4b", 0.2709, 0.2552, 0.378], ["O", "4b", 0.4058, 0.2727, 0.1273], ["O", "4b", 0.4056, 0.2196, 0.6433]], "relaxed_in": "r²SCAN+U (U = 3 eV on Cu and 1.7 eV on Mn)", "starting_structure": "a calculated one from the Materials Project"}, "ground_state": {"method": "r²SCAN+U", "program": "dft", "energy_above_hull_meV_per_atom": 116}, "notes_on_the_results": {"notes": ["By their coarse meshes of k-points, the list's energies can be several meV off.", "The magnetic order is undecided, since the lowest states are too close to rank with confidence. One of them has a net moment of 2.0 μB per formula unit, and the values are for another. Spins are parallel out to 2.85 Å, and opposed in all of the Cu1–Mn2 pairs at 2.90 Å and in all at 2.98 Å. That leaves out the Cu atoms with smaller moments.", "This is the lowest state found from 32 collinear starts. The list's distances and energies, per magnetic atom, are from rougher runs with fewer k-points, on the structure relaxed from parallel spins. With the two compared states relaxed and with the full k-points, this state lies 31 meV per magnetic atom below parallel spins. The order that is lowest in the list ends 4.2 meV per magnetic atom above this one. The list leaves out further states, from −6.3 up. The atoms that count as magnetic here are 1/3 of the Cu and all of the Mn.", "This order ends lower than in the list, after a relaxation that shifts atoms by up to 0.14 Å.", "The electrons with a U may settle in several states, and this is the lowest that a search found in this cell.", "It is a half-metal, with its gap in the minority spin.", "The crystal comes out as a metal with its U, which suits insulators: a U favours moments, and an order of charges or orbitals that would open a gap can be missed."]}}